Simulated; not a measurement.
{"formula": "BaAg2Zn4", "space_group": "I4/mmm", "property": "orbital make-up of the electronic states", "method": {"name": "r²SCAN, with Löwdin's projections of the states", "program": "our DFT code", "known_error": "In our tests on 61 crystals, our DFT code and VASP agreed within 0.05 eV on a centre and 1 point on a share nine times in ten, but another choice of orbitals often changes a share by 10 to 60% of itself, and typically moves a centre by 0.1 eV, or by 0.3 for an early metal's d and 0.7 for a metal's p."}, "notes": ["Our DFT code projects the states on free atoms' orbitals, made orthogonal by Löwdin's method, and our own script averages over energy, so counts and shares are approximate.", "A shell's centre is the mean energy of the middle 80% of its filled states, over all its element's atoms, and its marks are the means around their 10% and 90% points. Its count includes its share of the bonds, so a formally empty shell has one too.", "In our tests against measurement (in arXiv:1505.05245 and arXiv:2007.11150), r²SCAN put the d states of Zn and Cd 1.6 to 3.2 eV too high.", "Energies are from the Fermi level, and states are counted down to −12 eV, or −17 for Ba 5p and Zn 3d. A shell may have gaps between its marks, so its centre is a mean and needn't be a level. Weight in a distant band can pull a mark far out, and the centre too.", "Densities of states are of both spins, and are converged to about 5%, except beside narrow peaks and in dips. Those at the Fermi level are averaged over about 0.1 eV, so beside a steep edge they take in its tail.", "The empty d shell of Ba is projected on for the shares, and not for the counts.", "The d shell of Ba is wide enough to take in part of the neighbours' states, so its weight at the Fermi level can be too high.", "These states are calculated without spin–orbit coupling, which would split Ba 5p."], "caution": "Some of these results are doubtful; see the notes after them.", "structure": {"cell": {"a": 6.986, "c": 5.547}, "sites": [["Ba", "2a", 0, 0, 0], ["Ag", "4d", 0, 0.5, 0.25], ["Zn", "8h", 0.3152, 0.3152, 0]], "relaxed_in": "r²SCAN", "starting_structure": "a calculated one from the Alexandria database"}, "values": {"filled_shells": {"Ba 5p": {"electrons_per_atom": 6.0, "centre_eV": -13.54, "lower_mark_eV": -13.6, "upper_mark_eV": -12.6}, "Ag 4d": {"electrons_per_atom": 9.9, "centre_eV": -4.84, "lower_mark_eV": -5.8, "upper_mark_eV": -3.9}, "Zn 3d": {"electrons_per_atom": 10.0, "centre_eV": -7.49, "lower_mark_eV": -7.8, "upper_mark_eV": -7.1}}, "states_at_the_fermi_level_per_eV_per_atom": 0.28, "mean_states_per_eV_per_atom_in_ranges_from_the_fermi_level": {"−1.5 to 0 eV": 0.39, "−0.3 to 0 eV": 0.31, "0 to 0.3 eV": 0.27, "0 to 1.5 eV": 0.27}, "shares_at_the_fermi_level_percent": {"Ba 5d": 30, "Ag 4d": 3, "Zn 3d": 1, "the rest": 66}, "states_at_the_fermi_level_per_eV_per_atom_of_its_element": {"Ba 5d": 0.6, "Ag 4d": 0.033, "Zn 3d": 0.004}}, "ground_state": {"method": "r²SCAN", "program": "our DFT code", "energy_above_hull_meV_per_atom": 108, "magnetic_order": "none"}, "notes_on_the_results": {"notes": ["Within 1.5 eV of the Fermi level the density of states, per eV and atom and averaged over about 0.1 eV, is highest (0.49) at −0.40 eV. It stays above half of that from −1.43 to +0.58 eV. Within 1.5 eV of the Fermi level it is lowest (0.23) at +0.75 eV.", "The rest of the states lies in shells that aren't named, such as most elements' outer s, or in no orbital, as between the atoms. At the Fermi level it is so large that the named shells are a poor description. Most metals' empty p shells aren't projected on, so their neighbours' counts and shares take in part of that weight."]}, "run_times": {"this_property": ["Our DFT code, r²SCAN single point with density of states, 2 runs (7 atoms, 8×8×8 k-mesh, 15×15×15 k-mesh for the density of states): 13 to 24 s each on 16 vCPUs.", "Of these, the runs added for the analysis of the shells (methods run: r²SCAN) used 3.5 vCPU-minutes.", "Of these, the runs added for the analysis of the Fermi level (methods run: r²SCAN) used 6.4 vCPU-minutes.", "A calculation may also rest on runs that weren't added for it."]}}